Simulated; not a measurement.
{"film": "fluorosilicate glass (SiOF) with 7% F", "guest": "Ge", "charge": "+1", "method": "Plane-wave PAW DFT in our DFT code, at Γ, in fixed periodic cells with one added atom of the guest. Many starts were proposed by a learned potential, and r²SCAN found every structure here, with a cutoff of 330 eV, coarse grids and a held total spin. Energies are single points at those structures, with a free spin and the program's search for lower electronic states, in r²SCAN, r²SCAN+rVV10 and PBEsol at 570 eV, and in HSE06 and DD-PBE0 at 510 eV. (The cutoffs are smooth, and the program's warnings quote their upper ends, 10% higher.) Another method may prefer another site, spin or path than r²SCAN's. DD-PBE0 is PBE0 with 1/ε∞ of exact exchange, here 0.48. A full shell with a wide gap was tested for a magnetic state only in r²SCAN. There is no spin–orbit coupling, and no thermal or zero-point term. A cell's highest filled and lowest empty Kohn–Sham levels are given where they lie at the guest, shifted for its images, which can put them outside the gap.", "cells": "The film is modelled by 5 periodic cells, with no surface, which were chosen from 12 for a low energy and a wide gap. Each was built from chosen groups, with no dangling bond, by Wooten, Winer and Weaire's bond switching on our own rough springs, at a chosen 2.1 g/cm³, so its chemistry is assumed, and a deposited film has more defects. The learned potential PET-MAD-S 1.6 then relaxed each, with or without a brief anneal, and kept whichever of 50 or more local disturbances lowered it, and r²SCAN+rVV10 relaxed it to zero stress. This record uses 3 of them.", "check_against_measurements": "This film and charge haven't been checked. In the method's main check, which it missed, singly charged ions' barriers in SiO₂ and As₂Se₃ were about a quarter too low. Six looser comparisons were from 56% too low to 31% too high, and four disputed or doubtful measurements were missed by factors of 2 to 9.", "known_errors": "Cells' barriers scatter by a median 21% of their mean. A missed chain leaves a barrier too high, and a missed site too low. Searched twice as hard from another seed, 11 barriers under 2.8 eV moved by a mean of 7% (37% at worst). Higher ones are usually too high: 11 moved by a mean of 12% (39% at worst), mostly downwards. The RPA, at r²SCAN's structures, differed from 113 full shells' barriers by a mean of 4%, and VASP's r²SCAN from 14 barriers by 1%. In cells four times as large, 9 barriers at charge +1 moved by a mean of 1.4%, and 3 other saddles weren't found again. Real films have rarer and deeper traps, and other defects, than a few small cells do.", "film_alone": {"atoms_in_a_cell": {"Si": 36, "F": 8, "O": 68}, "density_g_per_cm3": 2.2, "r²SCAN_permittivity_at_Γ_as_a_median_of_three_cells": {"static": 3.58, "optical": 2.07}, "gap_at_Γ_eV": {"r²SCAN": 6.57, "r²SCAN+rVV10": 6.45, "PBEsol": 5.86, "HSE06": 7.68, "DD-PBE0": 10.86}}, "definitions": "A cell's barrier is the highest top on the lowest chain of hops found that takes the guest from its lowest site to a site at least 10 Å away, and counts from the lowest site. The search, in r²SCAN, pulled the guest from the low sites in many directions, ran elastic bands between some of them, converged the saddles that mattered, and relaxed to both sides of each. The other methods were run only at the first site and r²SCAN's one or two highest tops, so they can miss their own highest. It's that atom's own barrier, with no field and no other defect. The charge is the whole cell's, and the barrier has no correction for its images. The film's strain energy is that of its atoms as they stand, with the guest taken away, over the untouched film. Its lasting change compares the last site with the first, each emptied and relaxed. Two of the film's atoms count as bonded up to 0.33 Å over their covalent radii's sum, unless both are Si, Ge, B or P and they share two or more N, O or C neighbours. A bond is listed as broken or made only if their distance also changes by over 0.5 Å, and a metal's contacts with metals, Si or Ge aren't listed.", "this_charge's_mean_energy_over_the_stablest_at_mid-gap_eV": {"r²SCAN": 0.0, "HSE06": 0.0}, "mean_barrier_eV": {"r²SCAN": 0.71, "r²SCAN+rVV10": 0.7, "PBEsol": 0.63, "HSE06": 0.73, "DD-PBE0": 0.75}, "methods_spread_percent_of_r²SCAN's": 17, "methods_agree_on_the_cells'_order": true, "rates": {"about": "log₁₀ of the rate a second of such a move, from each method's mean barrier, with an assumed prefactor of 10¹³ a second, no field, and the film and the charge unchanged. An error of 0.2 eV is 1.5 powers of ten at 400 °C.", "100 °C": {"r²SCAN": 3.4, "r²SCAN+rVV10": 3.5, "PBEsol": 4.5, "HSE06": 3.1, "DD-PBE0": 2.9, "r²SCAN's_slowest_and_fastest_cells": [3.0, 3.8]}, "400 °C": {"r²SCAN": 7.7, "r²SCAN+rVV10": 7.8, "PBEsol": 8.3, "HSE06": 7.5, "DD-PBE0": 7.4, "r²SCAN's_slowest_and_fastest_cells": [7.5, 7.9]}}, "by_cell": {"cell 1": {"search": "296 pulls and 12 bands met 67 sites and 19 converged saddles, in 7,303 force calls, of which the last 4,043 gained little or nothing.", "barrier_eV": {"r²SCAN": 0.72, "r²SCAN+rVV10": 0.7, "PBEsol": 0.62, "HSE06": 0.77, "DD-PBE0": 0.8}, "r²SCAN": {"lowest_site": {"film's_bonds_changed": "none", "neighbours_Å": "O 2.11, O 2.28", "guest's_Bader_charge_e": 0.81, "cell's_moment_μB": 1.0, "guest's_Hirshfeld_moment_μB": 0.77, "highest_filled_level": {"over_the_film's_valence_edge_eV": 2.31, "share_on_the_guest": 0.76}, "lowest_empty_level": {"over_the_film's_valence_edge_eV": 4.36, "share_on_the_guest": 0.7}, "film's_strain_energy_eV": 0.65, "atoms_within_3.6_Å_of_the_guest_xyz": "O -0.34 -1.89 -0.88; O -0.74 -1.02 1.90; O -2.18 1.10 1.67; O -1.78 -0.52 -2.64; O 0.92 -2.86 1.24; Si -1.50 -2.01 -2.10; Si 0.48 -3.23 -0.26; Si -2.00 -0.19 2.62; Si 0.32 -2.14 2.54; F 0.74 1.13 -3.22"}, "highest_top": {"distance_from_the_lowest_site_Å": 9.0, "film's_bonds_changed_since_then": "none", "neighbours_Å": "O 2.22, O 2.29", "guest's_Bader_charge_e": 0.81, "cell's_moment_μB": 1.0, "guest's_Hirshfeld_moment_μB": 0.78, "highest_filled_level": {"over_the_film's_valence_edge_eV": 2.42, "share_on_the_guest": 0.75}, "lowest_empty_level": {"over_the_film's_valence_edge_eV": 4.47, "share_on_the_guest": 0.7}, "film's_strain_energy_eV": 0.91, "atoms_within_3.6_Å_of_the_guest_xyz": "O -1.84 0.36 -1.18; O -1.56 -1.67 0.20; F 0.53 2.34 -0.18; Si -2.33 -1.24 -1.18; O 1.28 -0.03 2.79; O -0.96 -1.28 2.72; O 3.05 -0.50 0.93; Si -1.84 -2.21 1.75; Si 2.67 0.50 2.16; O 2.38 1.99 1.60; Si -2.12 1.56 -2.30; Si 1.38 3.08 0.98; O -1.69 -1.98 -2.43"}, "hops": [{"top_eV": 0.34, "neighbours_at_the_top_Å": "F 2.26", "next_site_eV": 0.17, "neighbours_there_Å": "O 2.22, O 2.32", "guest_moves_Å": 2.5, "film's_largest_move_Å": 0.3}, {"top_eV": 0.36, "neighbours_at_the_top_Å": "O 2.31", "next_site_eV": 0.23, "neighbours_there_Å": "O 2.19, O 2.32", "guest_moves_Å": 3.3, "film's_largest_move_Å": 0.3, "lesser_sites_passed": 1}, {"top_eV": 0.72, "neighbours_at_the_top_Å": "O 2.22, O 2.29", "next_site_eV": 0.09, "neighbours_there_Å": "O 2.31, O 2.36", "guest_moves_Å": 5.5, "film's_largest_move_Å": 0.4, "lesser_sites_passed": 3}], "film's_bonds_changed_at_the_end": "none", "lasting_change_in_the_film_eV": 0.0}}, "cell 2": {"search": "178 pulls and 9 bands met 50 sites and 11 converged saddles, in 4,450 force calls, of which the last 3,821 gained little or nothing.", "barrier_eV": {"r²SCAN": 0.74, "r²SCAN+rVV10": 0.73, "PBEsol": 0.66, "HSE06": 0.73, "DD-PBE0": 0.78}, "r²SCAN": {"lowest_site": {"film's_bonds_changed": "none", "neighbours_Å": "O 2.19, O 2.20", "guest's_Bader_charge_e": 0.82, "cell's_moment_μB": 1.0, "guest's_Hirshfeld_moment_μB": 0.74, "highest_filled_level": {"over_the_film's_valence_edge_eV": 2.37, "share_on_the_guest": 0.72}, "lowest_empty_level": {"over_the_film's_valence_edge_eV": 4.41, "share_on_the_guest": 0.67}, "film's_strain_energy_eV": 0.59, "atoms_within_3.6_Å_of_the_guest_xyz": "O -2.17 -0.26 0.15; O -0.48 1.80 1.17; O -0.28 -2.99 -0.33; Si -2.38 -0.92 1.68; O -1.65 0.10 2.70; Si -0.20 3.16 0.28; F 1.32 -1.67 2.56; O -1.10 2.97 -1.04; Si -1.46 1.69 2.54; O -0.57 -0.10 -3.40; O -1.78 -2.39 1.74; Si -3.33 0.49 -0.84; O 1.36 3.20 -0.14; O 0.70 -2.23 -2.66"}, "highest_top": {"distance_from_the_lowest_site_Å": 6.0, "film's_bonds_changed_since_then": "none", "neighbours_Å": "O 2.35, O 2.38", "guest's_Bader_charge_e": 0.82, "cell's_moment_μB": 1.0, "guest's_Hirshfeld_moment_μB": 0.79, "highest_filled_level": {"over_the_film's_valence_edge_eV": 2.41, "share_on_the_guest": 0.76}, "lowest_empty_level": {"over_the_film's_valence_edge_eV": 3.55, "share_on_the_guest": 0.67}, "film's_strain_energy_eV": 0.58, "atoms_within_3.6_Å_of_the_guest_xyz": "O -0.56 0.13 2.28; O 1.02 -0.23 -2.14; F 2.41 -0.10 -0.11; O -1.87 1.85 0.96; Si -2.10 0.67 2.02; Si 2.52 0.20 -1.69; O -2.88 -0.55 1.31; O 0.02 -2.35 2.21; Si -0.07 -1.13 3.23; O -1.17 -1.36 -3.04; O -1.14 3.13 -1.19; Si 0.23 -0.70 -3.51"}, "hops": [{"top_eV": 0.34, "top_is": "the highest point of a pull or a band, as no saddle converged", "neighbours_at_the_top_Å": "O 2.31", "next_site_eV": 0.21, "neighbours_there_Å": "O 2.20, O 2.26", "guest_moves_Å": 1.5, "film's_largest_move_Å": 0.3}, {"top_eV": 0.43, "neighbours_at_the_top_Å": "O 2.19", "next_site_eV": 0.05, "neighbours_there_Å": "O 2.28", "guest_moves_Å": 3.0, "film's_largest_move_Å": 0.2}, {"top_eV": 0.74, "neighbours_at_the_top_Å": "O 2.35, O 2.38", "next_site_eV": 0.28, "neighbours_there_Å": "O 2.25, O 2.32", "guest_moves_Å": 4.5, "film's_largest_move_Å": 0.2}, {"top_eV": 0.37, "neighbours_at_the_top_Å": "O 2.18", "next_site_eV": 0.28, "neighbours_there_Å": "O 2.33", "guest_moves_Å": 3.7, "film's_largest_move_Å": 0.3, "lesser_sites_passed": 3}], "film's_bonds_changed_at_the_end": "none", "lasting_change_in_the_film_eV": 0.0}}, "cell 3": {"search": "295 pulls and 8 bands met 68 sites and 28 converged saddles, in 7,692 force calls, of which the last 3,852 gained little or nothing.", "barrier_eV": {"r²SCAN": 0.68, "r²SCAN+rVV10": 0.68, "PBEsol": 0.62, "HSE06": 0.68, "DD-PBE0": 0.68}, "r²SCAN": {"lowest_site": {"film's_bonds_changed": "none", "neighbours_Å": "O 2.17, O 2.25", "guest's_Bader_charge_e": 0.8, "cell's_moment_μB": 1.0, "guest's_Hirshfeld_moment_μB": 0.8, "highest_filled_level": {"over_the_film's_valence_edge_eV": 2.22, "share_on_the_guest": 0.79}, "lowest_empty_level": {"over_the_film's_valence_edge_eV": 3.97, "share_on_the_guest": 0.66}, "film's_strain_energy_eV": 0.59, "atoms_within_3.6_Å_of_the_guest_xyz": "O 1.78 -0.46 -1.16; O 1.56 1.62 0.08; Si 2.64 0.94 -0.98; O -2.43 -1.87 -0.13; F -1.07 -2.10 -2.24; O -2.57 -0.54 2.05; O -1.06 1.53 2.85; O -0.12 3.26 1.15; Si 2.27 -1.95 -1.79; Si 1.43 3.08 0.86; O 1.71 -3.05 -0.79"}, "highest_top": {"distance_from_the_lowest_site_Å": 9.9, "film's_bonds_changed_since_then": "none", "neighbours_Å": "O 2.08", "guest's_Bader_charge_e": 0.83, "cell's_moment_μB": 1.0, "guest's_Hirshfeld_moment_μB": 0.74, "highest_filled_level": {"over_the_film's_valence_edge_eV": 2.16, "share_on_the_guest": 0.71}, "lowest_empty_level": {"over_the_film's_valence_edge_eV": 3.01, "share_on_the_guest": 0.74}, "film's_strain_energy_eV": 0.58, "atoms_within_3.6_Å_of_the_guest_xyz": "O 0.21 0.93 1.84; O 1.44 2.25 0.00; O 0.40 -2.37 -1.59; Si 1.34 2.19 1.63; O -2.74 1.30 -1.04; O 2.66 -1.84 -0.20; Si 2.00 -1.98 -1.66; O 2.07 -0.58 -2.49; Si -1.00 1.06 3.00; O -3.33 -1.24 -0.49"}, "hops": [{"top_eV": 0.5, "neighbours_at_the_top_Å": "O 2.10", "next_site_eV": 0.36, "neighbours_there_Å": "O 2.23, O 2.23", "guest_moves_Å": 3.8, "film's_largest_move_Å": 0.2, "lesser_sites_passed": 2}, {"top_eV": 0.48, "neighbours_at_the_top_Å": "O 2.11", "next_site_eV": 0.12, "neighbours_there_Å": "O 2.17, O 2.23", "guest_moves_Å": 2.9, "film's_largest_move_Å": 0.2, "lesser_sites_passed": 1}, {"top_eV": 0.41, "neighbours_at_the_top_Å": "O 2.27", "next_site_eV": 0.13, "neighbours_there_Å": "O 2.31, O 2.31", "guest_moves_Å": 5.1, "film's_largest_move_Å": 0.2, "lesser_sites_passed": 4}, {"top_eV": 0.39, "neighbours_at_the_top_Å": "O 2.26", "next_site_eV": 0.3, "neighbours_there_Å": "O 2.31, O 2.40", "guest_moves_Å": 1.8, "film's_largest_move_Å": 0.4}, {"top_eV": 0.41, "neighbours_at_the_top_Å": "O 2.21", "next_site_eV": 0.26, "neighbours_there_Å": "O 2.17, O 2.31", "guest_moves_Å": 2.7, "film's_largest_move_Å": 0.3, "lesser_sites_passed": 1}, {"top_eV": 0.68, "neighbours_at_the_top_Å": "O 2.08", "next_site_eV": 0.57, "neighbours_there_Å": "O 2.22, O 2.22", "guest_moves_Å": 1.1, "film's_largest_move_Å": 0.3}], "film's_bonds_changed_at_the_end": "none", "lasting_change_in_the_film_eV": 0.0}}}, "doubts": ["Some of these results are doubtful; see the notes after them."], "notes_on_the_results": {"doubts": ["In cell 3 a clearly lower chain goes 9.5 Å, so the barrier depends much on the distance that is asked."]}, "run_times": ["further relaxations at one charge, in r²SCAN at the searches' cutoff, in our DFT code, 3 runs (113 atoms): 2,443 to 4,321 s each on 16 vCPUs (AMD EPYC 9755, Intel Xeon, Intel Xeon Platinum 8488C).", "a stretch of the search for hops, in r²SCAN at the searches' cutoff, in our DFT code, 3 runs (113 atoms): 7,658 to 8,805 s each on 16 vCPUs (Intel Xeon).", "a stretch of the search for hops, in r²SCAN at the searches' cutoff, in our DFT code, 3 runs (113 atoms): 841 to 2,022 s each on one H100.", "bands that could complete a lower chain, in r²SCAN at the searches' cutoff, in our DFT code, 3 runs (113 atoms): 35 to 185 s each on one H100.", "single points in r²SCAN, with the search for lower states, in our DFT code, 8 runs (112 to 113 atoms): 74 to 807 s each on 8 vCPUs (AMD EPYC, Intel Xeon).", "single points in r²SCAN, then r²SCAN+rVV10, then PBEsol, with the search for lower states, in our DFT code, 7 runs (113 atoms): 184 to 558 s each on 8 vCPUs (AMD EPYC, Intel Xeon).", "single points in HSE06, then DD-PBE0, with the search for lower states, in our DFT code, 7 runs (113 atoms): 24 to 33 s each on one H100.", "relaxations of the film with the guest taken out, in r²SCAN at the searches' cutoff, in our DFT code, 3 runs (112 atoms): 131 to 213 s each on 4 vCPUs (AMD EPYC)."]}